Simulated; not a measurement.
{"step": "Ru(chd)(CO)3* → Ru(chd)(CO)2* + CO*", "covered_by": "NH*, 12 in the cell, or 7.5 a nm²", "abbreviations": {"chd": "1,3-cyclohexadiene, C6H8"}, "face": "Ru(0001)", "about": "Part of a network of reactions for the thermal atomic layer deposition of Ru on itself. The slab was cut from the crystal at rev-vdW-DF2's lattice (a = 2.711, c = 4.276 Å), and is 6.4 Å thick, with its lowest 50% of atoms held. In rev-vdW-DF2's tests of this slab with Cl, CO and an adatom, a finer k-mesh than the energies' moved an energy of adsorption by up to 0.01 eV (0.5%), a wider cell (where the site was the same) by 0.01 eV (0.6%), and more held layers by 0.07 eV (3.3%), where the percentages are of those energies' mean size.", "method": "Plane-wave PAW DFT in our DFT code. rev-vdW-DF2 made the structures and vibrations, from starts that learned potentials proposed, and r²SCAN+rVV10, optB88-vdW and RPBE are single points on those structures. optB88-vdW is close kin to rev-vdW-DF2, so their agreement shows little. RPBE has no dispersion, so it binds large fragments too weakly, to the slab and to each other. A star marks what is adsorbed. Energies are electronic, with no zero-point energy unless they say so. PET-MAD ran with D3 dispersion. The slab is Ru100, with its lowest 50 atoms held, in a cell of 1.59 nm² by 25 Å, with a dipole correction. Its k-mesh is 2×2 shifted for structures and 3×3 shifted for energies, which are extrapolated from a Gaussian smearing of 0.2 eV. Each energy had a search for lower electronic states. rev-vdW-DF2's also tested for a magnet, and the other methods have spin only where it found one. In a bond or a structure the slab's atoms are marked (s) and the layer's (l), and z is from the slab's highest atom under the layer alone. Atoms count as bonded within 1.22 times the sum of their covalent radii plus 0.1 Å, and hollows of different stacking aren't told apart. Wavenumbers are with the slab held still, so by the reduced mass the stretch of a bond to one of its atoms is too low, by up to about half where that atom is much the lighter. The layer is held still too, so the stretch of a heavy atom's bond to one of its light atoms can be several times too low. The layer's copies are spectators, and whatever the equation names is added to them. Every structure has that same count, which stay whole on the slab but are arranged anew, and its energy is taken against the layer alone, as its own search arranged it, which needn't be the lowest way. What is added can squeeze the spectators into the rest of a small cell, which can cost more than on a wide face at this coverage. Only a metal atom that is added, bare or in a complex, may bond to spectators, and not if one of its ligands is their like. Any other bond to one counts as another species, and so as another step. Whether such a layer would form, or last at a process's temperature, isn't tested here. Each reactant and product is at its lowest found, in a cell of its own with the whole layer. But Ru(chd)(CO)3* was sought by landing the free molecule, so a lower form may lie behind a barrier. A path may pass through such a form, and the values still count from the given one.", "the_layer_alone_in_rev-vdW-DF2": {"copies_by_their_bonds": {"N to 3 Ru": 12}}, "search": "The learned potential PET-MAD began 18 scans and 40 guesses with the bonds half made, tried tops in 64 further arrangements of the spectators, and refined the lowest. DFT tried 3 of its lowest paths, and a lower one may exist. Moves between sites, of the spectators too, are taken to be faster than the step.", "known_errors": ["Against 15 barriers of small molecules on Ru, Rh, Ir and NiAl, derived from measurements (three are those of functionals that match molecular beams, one of them RPBE), the mean absolute error was 0.41 eV (46% of the mean size) in rev-vdW-DF2, 0.50 (55%) in r²SCAN+rVV10, 0.35 (39%) in optB88-vdW and 0.16 (18%) in RPBE. On average rev-vdW-DF2 put the 7 from the gas 0.56 eV (77%) too low, the 5 splittings on the surface 0.29 eV (31%) too low and the 3 recombinations 0.28 eV (22%) too high. In rev-vdW-DF2, 29 differences between them of over 0.2 eV (0.87 on average) were 58% off, and 86% had the right sign. So rev-vdW-DF2 missed our pass mark (0.2 eV and 25%, with differences under 50% off and 85% right in sign). RPBE met it. Trends between faces are barely tested. No measured case had a halogen, a precursor or a large ligand, or was on Mo or a silicide.", "In all 26 whole reactions that were checked against tabulated enthalpies (of metal halides, carbonyls and RuO₄), all four methods put the way from the gaseous precursor to the film too far uphill, by a mean 1.6 to 1.9 eV a molecule (47% to 57% of the mean size). Their spread doesn't show this error, and how it's shared among the steps is unknown.", "That check is of clean faces. Among spectators only two values were checked, water's binding among O on Ru and CO's barrier to burning among O on Rh (with 0.44 of a layer, against the measured 0.5), and the mean absolute error was 0.18 eV (20% of the mean size) in rev-vdW-DF2, 0.33 (37%) in r²SCAN+rVV10, 0.18 (21%) in optB88-vdW and 0.27 (30%) in RPBE. These are too few for a pass.", "A lower arrangement may exist. A fragment that is no step's reactant has seldom had such a start.", "Of 161 random states and tops on covered faces, a search twice as long from another seed found one lower by over 0.1 eV for 29 (18%), by 1.12 eV at most, and only a higher one for 25. It found one for 1 of the 2 that had none.", "In 14 random cases with no spin in the narrower cells, VASP's r²SCAN+rVV10 gave the saddles' heights over their two ends within 0.008 eV of this program's on average (1.0% of their mean size), and 0.04 eV at worst."], "outcome": "The top is a saddle that was converged on DFT's forces, with a negative curvature along its mode. DFT relaxations from its two sides gave the structures before and after it. Those could stop at 0.05 eV/Å, so either may be a shelf and no true minimum.", "top_above_the_reactants_eV": {"covered": {"rev-vdW-DF2": -0.01, "r²SCAN+rVV10": -0.04, "optB88-vdW": -0.02, "RPBE": -0.03, "range": "0.03 eV, of values near zero (0.03 eV without RPBE)"}, "clean": {"rev-vdW-DF2": 0.2, "r²SCAN+rVV10": 0.23, "optB88-vdW": 0.11, "RPBE": 0.14}}, "top_above_the_free_molecule_eV": {"covered": {"rev-vdW-DF2": -2.92, "r²SCAN+rVV10": -3.64, "optB88-vdW": -2.7, "RPBE": 0.08, "range": "3.72 eV, 159% of their mean size (0.94 eV without RPBE)", "signs": "differ, but only by RPBE's"}, "clean": {"rev-vdW-DF2": -3.53, "r²SCAN+rVV10": -4.16, "optB88-vdW": -3.34, "RPBE": -1.05}}, "rise_of_the_top_from_the_clean_face_eV": {"rev-vdW-DF2": 0.61, "r²SCAN+rVV10": 0.53, "optB88-vdW": 0.64, "RPBE": 1.13, "range": "0.60 eV, 82% of their mean size (0.11 eV without RPBE)", "signs": "agree"}, "entrance": "PET-MAD pressed the molecule through the layer onto the slab and lifted it off in several ways, and DFT relaxed only the highest point of the lowest one or two, with the height of its centre held and springs that keep its bonds from stretching far, which can raise it. A point whose layer then moved by over 0.8 Å is passed over, so the easiest way in may be lower. It lay 3.2 Å from the slab, and at -0.48 eV against the free molecule in rev-vdW-DF2. So no clear barrier over the gas was seen, but the potential may hide one further in.", "rates": {"about": "By transition-state theory, at kT/h over the highest in free energy of the top and the two sides, with no tunnelling, diffusion or count of equivalent paths. Where two fragments meet, a constant is per site, and is to be multiplied by both coverages. The adsorbate's atoms vibrate harmonically on a rigid slab, with imaginary modes and those under 50 cm⁻¹ raised to that, which understates the entropy of what is loosely bound. They leave out the layer's own vibrations and the entropy of its arrangements. The products apart have no energy here, so no rise to them is counted.", "°C": [200, 300, 400], "forward": {"rev-vdW-DF2_zero_point_change_to_the_top_eV": 0.0, "rev-vdW-DF2_prefactor_over_the_top_at_300_°C_per_s": "3.2e+12", "log10_rate_constant_per_s": {"rev-vdW-DF2": [12.5, 12.5, 12.5], "r²SCAN+rVV10": [12.9, 12.9, 12.8], "optB88-vdW": [12.7, 12.7, 12.7], "RPBE": [12.7, 12.7, 12.7], "range": [0.4, 0.4, 0.3], "range_without_RPBE": [0.4, 0.4, 0.3]}}, "from_the_gas": {"about": "Of an ideal gas that is trapped at every collision, and then either leaves or takes this step, on 15 sites a nm². It assumes a free way to where the path begins, which may be a ready hole in the layer, so the real chance may be orders of magnitude lower.", "collisions_per_site_and_s_at_10_Pa": [5000.0, 4500.0, 4200.0], "log10_chance_per_collision_if_the_way_in_is_free": {"rev-vdW-DF2": [0.0, 0.0, 0.0], "r²SCAN+rVV10": [0.0, 0.0, 0.0], "optB88-vdW": [0.0, 0.0, 0.0], "RPBE": [-9.2, -9.0, -8.8], "range": [9.2, 9.0, 8.8], "range_without_RPBE": [0.0, 0.0, 0.0]}}}, "in_rev-vdW-DF2": {"apart": {"Ru(chd)(CO)3*": "Ru to 3 Ru; C to 3 Ru (×2); O to 1 Ru (×2); C to 1 Ru"}, "along_the_path": {"before": {"eV_against_the_top_on_the_structures_mesh": -0.01, "parting_Ru1–C20_Å": 2.26, "bonded": "Ru to 3 Ru; C to 3 Ru (×2); O to 1 Ru (×2); C to 1 Ru"}, "top": {"eV_against_the_top_on_the_structures_mesh": 0.0, "parting_Ru1–C20_Å": 2.51, "bonded": "Ru to 3 Ru; C to 3 Ru (×2); O to 1 Ru (×2); C to 1 Ru"}, "after": {"eV_against_the_top_on_the_structures_mesh": -0.16, "parting_Ru1–C20_Å": 3.21, "bonded": "Ru to 3 Ru; C to 3 Ru (×3); O to 1 Ru (×2)"}}, "at_the_top": {"bonds_to_the_slab_Å": {"Ru1–Ru(s)": [2.64, 2.83, 3.04], "C16–Ru(s)": [2.1, 2.14, 2.3], "O17–Ru(s)": [2.19], "C18–Ru(s)": [2.07, 2.34, 2.43], "O19–Ru(s)": [2.23], "C20–Ru(s)": [1.89]}, "own_bonds_Å": {"Ru1–C2": 2.21, "Ru1–C4": 2.15, "C2–C4": 1.43, "Ru1–C6": 2.21, "C4–C6": 1.43, "C6–C8": 1.52, "C8–C11": 1.54, "Ru1–C14": 2.27, "C2–C14": 1.42, "C11–C14": 1.51, "Ru1–C16": 2.09, "C16–O17": 1.27, "Ru1–C18": 2.0, "C18–O19": 1.25, "Ru1–C20": 2.51, "C20–O21": 1.19}, "bader_charge_e": -1.37, "bader_charges_e": {"Ru1": 0.62, "C2": -0.1, "C4": -0.1, "C6": -0.07, "C8": 0.06, "C11": 0.06, "C14": -0.11, "C16": 0.35, "O17": -1.09, "C18": 0.46, "O19": -1.1, "C20": 0.69, "O21": -1.16}, "work_function_eV": {"the_layer_alone": 3.21, "with_it": 3.32}, "wavenumbers_cm-1": "67i 58 70 77 102 116 142 169 177 204 213 267 271 305 329 336 340 374 388 394 419 443 466 473 482 534 552 566 608 779 810 838 850 878 910 918 978 1000 1015 1055 1104 1122 1163 1214 1257 1296 1317 1327 1385 1412 1415 1423 1445 1452 1733 2891 2907 2929 3010 3024 3059 3082 3106", "to_the_nearest_spectators_Å": ["C16–N(l) 2.76", "H12–H(l) 3.04", "O19–N(l) 3.30"], "structure_Å": "Ru1 0.00 0.00 2.23; C2 0.12 0.94 4.22; H3 0.05 2.03 4.28; C4 -1.04 0.12 4.11; H5 -2.05 0.54 4.11; C6 -0.75 -1.26 3.88; H7 -1.59 -1.90 3.57; C8 0.34 -1.90 4.71; H9 0.50 -2.94 4.39; H10 0.00 -1.94 5.76; C11 1.64 -1.09 4.61; H12 2.36 -1.62 3.97; H13 2.12 -0.98 5.60; C14 1.36 0.28 4.02; H15 2.23 0.93 3.88; C16 -1.92 -0.13 1.42; O17 -2.95 -0.64 1.97; C18 0.82 -1.72 1.60; O19 0.85 -2.88 2.04; C20 1.01 2.23 1.69; O21 1.40 2.95 2.56; Ru(s) -0.70 -0.94 -0.14; Ru(s) 1.94 -0.90 0.06; Ru(s) 0.68 1.54 -0.04; Ru(s) -3.37 -0.96 -0.16; Ru(s) -2.01 1.43 0.01; Ru(s) 0.70 -3.26 -0.15; N(l) -3.41 2.18 1.19; H(l) 4.70 -2.46 2.22; N(l) 3.38 -4.81 1.19"}}, "notes": ["Where a top lies below the reactants or the products, the barrier is only the rise to the higher of those.", "In RPBE the reactant lies above the free molecule at this structure, so barriers and rates from that state mean little there."], "run_times": ["a search for a fragment's layers with the learned potential PET-MAD (162 atoms): 2,599 s on 16 vCPUs (AMD EPYC).", "anneals by molecular dynamics, and relaxations with a learned potential, and not DFT (124 atoms): 93 s on one shared H100.", "relaxations with a learned potential, and not DFT (124 atoms): 1 s on one shared H100.", "rev-vdW-DF2 relaxation of a slab in our DFT code, 4 runs (124 atoms): 105 to 121 s each on 16 vCPUs (AMD EPYC).", "rev-vdW-DF2 single point on a slab in our DFT code, with a search for lower electronic states, 4 runs (124 to 145 atoms): 83 to 1,520 s each on 16 vCPUs (AMD EPYC).", "a search for a fragment's poses with the learned potential PET-MAD (121 atoms): 662 s on 16 vCPUs (AMD EPYC).", "a search for a step's saddles with the learned potential PET-MAD, 3 runs (121 to 145 atoms): 1,128 to 1,852 s each on 16 vCPUs (AMD EPYC).", "a search for a fragment's poses among spectators with the learned potential PET-MAD (145 atoms): 1,138 s on 16 vCPUs (AMD EPYC).", "rev-vdW-DF2 search for a saddle and its ends in our DFT code, with the learned potential PET-MAD choosing the steps (145 atoms): 2,439 s on 16 vCPUs (Intel Xeon).", "r²SCAN+rVV10 single point on a slab in our DFT code, with a search for lower electronic states, 2 runs (124 to 145 atoms): 439 to 500 s each on 16 vCPUs (AMD EPYC).", "optB88-vdW single point on a slab in our DFT code, with a search for lower electronic states, 2 runs (124 to 145 atoms): 150 to 276 s each on 16 vCPUs (AMD EPYC, Intel Xeon).", "RPBE single point on a slab in our DFT code, with a search for lower electronic states, 2 runs (124 to 145 atoms): 127 to 269 s each on 16 vCPUs (AMD EPYC, Intel Xeon).", "rev-vdW-DF2 force constants of an adsorbate by finite differences in our DFT code, 4 runs (145 atoms): 1,439 to 2,649 s each on 16 vCPUs (AMD EPYC, Intel Xeon)."]}